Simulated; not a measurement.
{"formula": "ZnV4S8", "space_group": "F-43m", "property": "electric field gradients and quadrupole couplings", "method": {"name": "r²SCAN", "program": "dft", "known_error": "In our tests on 74 crystals, none a known magnet or with a U, 83 quadrupole couplings lay typically 10% from the measured ones, but small ones can be far off, and in four salts with nearly degenerate d orbitals Fe's Mössbauer splittings were mostly 1.6 to 3 times too large."}, "notes": ["The gradients are for atoms at rest. Vzz is the tensor's principal value of largest size. A coupling is the size of eQVzz/h, for the isotope's tabulated quadrupole moment Q (Stone, IAEA, INDC(NDS)-0833, 2021). A site's number counts its element's sites in the structure's order.", "The gradients are those of the magnetic state, whose order, uneven filling of the orbitals or slight distortion can give a site a gradient or an asymmetry that the structure's symmetry forbids. Where it makes a site's atoms differ, the largest is given. An NQR line leaves out the hyperfine field of that order, which would split it.", "The remaining notes are on the crystal's structure and ground state.", "r²SCAN can choose the wrong magnetic order, or give one to a crystal that really has none."], "caution": "The crystal's structure or ground state is in some doubt; see the notes after the results.", "structure": {"cell": {"a": 9.764}, "sites": [["Zn", "4a", 0, 0, 0], ["V", "16e", 0.3889, 0.3889, 0.3889], ["S", "16e", 0.1358, 0.1358, 0.1358], ["S", "16e", 0.6258, 0.6258, 0.6258]], "relaxed_in": "r²SCAN", "starting_structure": "a calculated one from the Alexandria database"}, "values": {"sites": {"Zn": {"Vzz_1e21_V_per_m2": 0.0}, "V": {"Vzz_1e21_V_per_m2": -0.45, "asymmetry": 0.0, "Vzz_axis": "along ⟨111⟩", "isotope": "51V", "quadrupole_coupling_size_MHz": 0.563, "highest_NQR_line_MHz": 0.121}, "S1": {"Vzz_1e21_V_per_m2": 1.23, "asymmetry": 0.0, "isotope": "33S", "quadrupole_coupling_size_MHz": 2.06, "highest_NQR_line_MHz": 1.03}, "S2": {"Vzz_1e21_V_per_m2": -3.95, "asymmetry": 0.0, "isotope": "33S", "quadrupole_coupling_size_MHz": 6.62, "highest_NQR_line_MHz": 3.31}}}, "ground_state": {"method": "r²SCAN", "program": "dft", "energy_above_hull_meV_per_atom": 0, "magnetic_order": "ferromagnetic"}, "notes_on_the_results": {"notes": ["Among the atoms of V, Vzz lies along 4 different directions.", "By Löwdin's projections, V's d orbitals hold 3.67 electrons, and dxy + dx²−y² − (dxz + dyz)/2 − dz² is −0.06, with z along the axis of Vzz. These counts move charge from anions to cations, so they compare only between sites with like neighbours, and to about 0.03 electron. A positive imbalance makes Vzz more positive, but uneven p orbitals, which aren't counted, often outweigh it.", "The remaining notes are on the crystal's structure and ground state.", "Without a U, the gap in r²SCAN of a compound with moments on an open d shell can be several times too narrow."]}, "run_times": {"this_property": ["r²SCAN single point with electric field gradients (13 atoms, 6×6×6 k-mesh, spin-polarised): 29 s on 4 vCPUs (AMD EPYC).", "r²SCAN single point (13 atoms, 6×6×6 k-mesh, spin-polarised): 44 s on 4 vCPUs (AMD EPYC).", "Together these used 4.9 vCPU-minutes."]}}